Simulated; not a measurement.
{"formula": "Cu2MnIn", "space_group": "Fm-3m", "property": "relaxed structure and ground state", "method": {"name": "r²SCANh", "program": "dft", "in_general": "The crystal is relaxed with density functional theory in a plane-wave PAW code, using r²SCANh, a hybrid of r²SCAN with a tenth of exact exchange, with spin. DFT starts from a learned potential's guess (PET-MAD or PET-OMat) where that lies near the starting structure, and from the starting structure too where the guess goes far. A few collinear magnetic orders are tried wherever a moment survives, and the relaxation keeps the starting symmetry unless such an order lowers it. All this is at 0 K, for perfectly ordered crystals, without zero-point energy, spin–orbit coupling, a Hubbard U or long-range dispersion forces. Here r²SCAN relaxes each crystal first and searches its magnetic orders. r²SCANh then relaxes it again on a coarser k-mesh, and its energy is corrected to the usual mesh by the change that r²SCAN shows between the two. That leaves an error of about 2 meV per atom in an insulator, and up to 20 in a metal. Where both functionals give a crystal no moments and a gap of over 0.15 eV, and r²SCAN shows that the coarser mesh displaces its structure, that is corrected in the same way.", "caveats": ["In a magnetic alloy or element, r²SCANh has several states of the d orbitals, and one of lower symmetry may lie below this one. In our tests in HSE06 one did in four of eight such metals, by 0.04 to 0.21 eV per atom. Opposed spins can themselves lower the symmetry and reach such a state, so the difference between the two orders may be off by as much."]}, "notes": ["In a magnetic alloy or element, r²SCANh has several states of the d orbitals, and one of lower symmetry may lie below this one. In our tests in HSE06 one did in four of eight such metals, by 0.04 to 0.21 eV per atom. Opposed spins can themselves lower the symmetry and reach such a state, so the difference between the two orders may be off by as much.", "r²SCANh began from r²SCAN's result, and ran on a coarser k-mesh. Its energy is corrected to the usual mesh by the change that r²SCAN shows between the two, which in a metal leaves it uncertain by 5 to 20 meV per atom."], "structure": {"cell": {"a": 6.199}, "sites": [["Cu", "8c", 0.25, 0.25, 0.25], ["Mn", "4a", 0, 0, 0], ["In", "4b", 0.5, 0.5, 0.5]], "relaxed_in": "r²SCANh", "starting_structure": "a measured one from the Crystallography Open Database", "before_relaxation": {"space_group": "Fm-3m", "cell": {"a": 6.187}, "sites": [["Cu", "8c", 0.25, 0.25, 0.25], ["Mn", "4a", 0, 0, 0], ["In", "4b", 0.5, 0.5, 0.5]]}}, "values": {"volume_Å3_per_atom": 14.89, "density_g_per_cm3": 8.28, "formation_energy_eV_per_atom": -0.097, "band_gap_eV": 0.0, "magnetic_order": "ferromagnetic", "net_spin_moment_μB_per_formula_unit": 4.13, "largest_atomic_spin_moment_μB": 4.18}, "measured": ["Measured at an unlisted temperature: a = 6.187 Å (Physica Status Solidi, Sectio A: Applied Research 3, 959, 1970; COD 1524976). The relaxed volume is 0.6% larger."], "notes_on_the_results": {"notes": ["Relaxed Cu₂MnIn: space group Fm-3m, 4 atoms in the primitive cell, 14.89 Å³ per atom, 8.28 g/cm³", "Neighbours: Cu has 4 In at 2.68 Å, 4 Mn at 2.68 Å and 6 Cu at 3.10 Å. Mn has 8 Cu at 2.68 Å and 6 In at 3.10 Å. In has 8 Cu at 2.68 Å and 6 Mn at 3.10 Å.", "Formation energy: −0.097 eV per atom, from fcc Cu (space group Fm-3m), antiferromagnetic δ-Mn (space group Im-3m, not its usual form) and tetragonal In (space group I4/mmm).", "Magnetism: ferromagnetic, with a net moment of 4.13 μB per formula unit (μ₀M = 0.809 T). The moments within atomic spheres, whose radii are about 0.4 of each atom's shortest bond and so grow with it, are Mn 4.18, In −0.06 μB. r²SCAN searched the magnetic orders from five collinear starts, and its best with opposed spins was then relaxed in r²SCANh too. In r²SCANh that lies 32 meV per Mn above parallel spins, give or take 80 on these k-meshes, which is too little to rank them. In r²SCAN itself, the best order with opposed spins lies 54 meV per Mn above parallel spins.", "r²SCAN had relaxed the crystal to 14.69 Å³ per atom.", "Band gap (r²SCANh): none, so it is a metal."]}, "run_times": {"this_calculation": ["r²SCAN single point, 11 runs (spin-polarised): from 5 s (4 atoms, 6×6×6 k-mesh) to 28 s (8 atoms, 720 k-points) on 4 vCPUs (AMD EPYC), summing to 2.4 min.", "r²SCAN relaxation (4 atoms, 9×9×9 k-mesh, spin-polarised, 5 steps): 9 s on 4 vCPUs (AMD EPYC).", "r²SCAN relaxation, 2 runs (spin-polarised): 7 s (4 atoms, 15×15×15 k-mesh, 2 steps) and 8 s (8 atoms, 360 k-points, 5 steps) on 16 vCPUs (Intel Xeon).", "r²SCANh single point, 4 runs (spin-polarised): from 57 s (4 atoms, 432 k-points) to 3.2 min (8 atoms, 216 k-points) on 16 vCPUs (Intel Xeon), summing to 8.3 min.", "r²SCANh relaxation, 2 runs (spin-polarised): 4.0 min (4 atoms, 432 k-points, 3 steps) and 14 min (8 atoms, 216 k-points, 4 steps) on 16 vCPUs (Intel Xeon).", "Together these used 7.3 vCPU-hours."]}}